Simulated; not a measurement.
{"series": "Ru(CH3)Cp(CO)2* → Ru(cyclo[CCHCHCHCH])(CH3)(CO)2* + H* (Cp is cyclopentadienyl, C5H5) on Ru(0001)", "what_changes": "the layer that covers the face", "about": "These values are gathered from the members' own records, and the series may have further members that aren't given here. A pair of members is compared in the methods that have both. The methods disagree on it if two put it in opposite orders, each by more than any stated margin, and it's otherwise too close to tell if one is within that margin. Signs are counted likewise. A percentage is null where the mean size is within the margin. Agreement between methods doesn't show that they're right.", "quantities": [{"quantity": "the top above the free molecule, in eV", "methods_and_checks": ["Plane-wave PAW DFT. rev-vdW-DF2 made the structures and vibrations, from starts that learned potentials proposed, and r²SCAN+rVV10, optB88-vdW and RPBE are single points on those structures. optB88-vdW is close kin to rev-vdW-DF2, so their agreement shows little. RPBE has no dispersion, so it binds large fragments too weakly, to the slab and to each other. A star marks what is adsorbed. Energies are electronic, with no zero-point energy unless they say so. PET-MAD ran with D3 dispersion. A covered cell keeps its whole layer, and no barrier to getting through that is counted. Against 15 barriers of small molecules on Ru, Rh, Ir and NiAl, derived from measurements (three are those of functionals that match molecular beams, one of them RPBE), the mean absolute error was 0.41 eV (46% of the mean size) in rev-vdW-DF2, 0.50 (55%) in r²SCAN+rVV10, 0.35 (39%) in optB88-vdW and 0.16 (18%) in RPBE. On average rev-vdW-DF2 put the 7 from the gas 0.56 eV (77%) too low, the 5 splittings on the surface 0.29 eV (31%) too low and the 3 recombinations 0.28 eV (22%) too high. In rev-vdW-DF2, 29 differences between them of over 0.2 eV (0.87 on average) were 58% off, and 86% had the right sign. So rev-vdW-DF2 missed our pass mark (0.2 eV and 25%, with differences under 50% off and 85% right in sign). RPBE met it. Trends between faces are barely tested. No measured case had a halogen, a precursor or a large ligand, or was on Mo or a silicide. That check is of clean faces. Among spectators only two values were checked, water's binding among O on Ru and CO's barrier to burning among O on Rh (with 0.44 of a layer, against the measured 0.5), and the mean absolute error was 0.18 eV (20% of the mean size) in rev-vdW-DF2, 0.33 (37%) in r²SCAN+rVV10, 0.18 (21%) in optB88-vdW and 0.27 (30%) in RPBE. These are too few for a pass."], "members": [{"member": "none", "rev-vdW-DF2": -2.64, "r²SCAN+rVV10": -3.15, "optB88-vdW": -2.34, "RPBE": -0.04}, {"member": "(Cp)*, 3 in the cell, or 1.9 a nm² (Cp is cyclopentadienyl, C5H5)", "rev-vdW-DF2": -2.57, "r²SCAN+rVV10": -3.09, "optB88-vdW": -2.3, "RPBE": 0.67}, {"member": "CH3*, 10 in the cell, or 6.3 a nm²", "note": "Its own record lists doubts. ", "rev-vdW-DF2": -0.74, "r²SCAN+rVV10": -1.1, "optB88-vdW": -0.82, "RPBE": 2.47}, {"member": "CO*, 12 in the cell, or 7.5 a nm²", "note": "Its own record lists doubts.", "rev-vdW-DF2": -1.92, "r²SCAN+rVV10": -2.3, "optB88-vdW": -1.44, "RPBE": 2.31}, {"member": "NH*, 12 in the cell, or 7.5 a nm²", "note": "Its own record lists doubts. ", "rev-vdW-DF2": -1.84, "r²SCAN+rVV10": -2.45, "optB88-vdW": -1.52, "RPBE": 1.3}, {"member": "H*, 16 in the cell, or 10.1 a nm²", "note": "Its own record lists doubts.", "rev-vdW-DF2": -2.06, "r²SCAN+rVV10": -2.53, "optB88-vdW": -1.77, "RPBE": 0.65}, {"member": "O*, 16 in the cell, or 10.1 a nm²", "note": "Its own record lists doubts.", "rev-vdW-DF2": 0.07, "r²SCAN+rVV10": -0.16, "optB88-vdW": 0.0, "RPBE": 1.74}], "agreement": {"margin": 0.05, "all methods but RPBE": {"on_each_member's_sign": {"agree": 6, "disagree": 1}, "on_each_pair's_order": {"agree": 19, "disagree": 1, "too_close_to_tell": 1}}, "all methods": {"on_each_member's_sign": {"agree": 0, "disagree": 6, "too_close_to_tell": 1}, "on_each_pair's_order": {"agree": 16, "disagree": 3, "too_close_to_tell": 2}}, "r²SCAN+rVV10 against rev-vdW-DF2": {"on_each_member's_sign": {"agree": 6, "disagree": 1}, "on_each_pair's_order": {"agree": 20, "disagree": 1}, "mean_difference": -0.44, "mean_absolute_difference_as_percent_of_the_mean_size": 26.0, "mean_absolute_difference_in_changes_between_members_as_percent_of_their_mean_size": 13.2}, "optB88-vdW against rev-vdW-DF2": {"on_each_member's_sign": {"agree": 6, "disagree": 0, "too_close_to_tell": 1}, "on_each_pair's_order": {"agree": 19, "disagree": 1, "too_close_to_tell": 1}, "mean_difference": 0.216, "mean_absolute_difference_as_percent_of_the_mean_size": 15.3, "mean_absolute_difference_in_changes_between_members_as_percent_of_their_mean_size": 20.7}, "RPBE against rev-vdW-DF2": {"on_each_member's_sign": {"agree": 1, "disagree": 5, "too_close_to_tell": 1}, "on_each_pair's_order": {"agree": 17, "disagree": 3, "too_close_to_tell": 1}, "mean_difference": 2.97, "mean_absolute_difference_as_percent_of_the_mean_size": 175.7, "mean_absolute_difference_in_changes_between_members_as_percent_of_their_mean_size": 78.8}}}]}